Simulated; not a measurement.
{"formula": "Zr5TiIn3", "space_group": "P6_3/mcm", "property": "magnetic moments under pressure", "method": {"name": "r²SCAN, from cells of slightly less and more volume with the shape and atoms relaxed, at 0 K", "program": "dft", "known_error": "In our tests of r²SCAN on three strongly magnetic metals, the net moment's fall with pressure was within 12% of the measured one in two of them, but three times too small in YFe₂, and in 29 crystals whose d ln m/d ln V was 1 or more, another meta-GGA found no magnetic order in half, and typically differed by a factor of two in the rest."}, "notes": ["The remaining notes are on the crystal's structure and ground state.", "r²SCAN can give a metal moments that are too large, or that the real one lacks, and can choose the wrong order."], "caution": "The crystal's structure or ground state is in some doubt; see the notes after the results.", "values": {"log_moment_slope_with_log_volume": 1.43, "hydrostatic_bulk_modulus_GPa": 102}, "structure": {"cell": {"a": 8.707, "c": 6.022}, "sites": [["Zr", "4d", "1/3", "2/3", 0], ["Zr", "6g", 0.3197, 0, 0.25], ["Ti", "2b", 0, 0, 0], ["In", "6g", 0.657, 0, 0.25]], "relaxed_in": "r²SCAN", "starting_structure": "a calculated one from the Alexandria database"}, "ground_state": {"method": "r²SCAN", "program": "dft", "energy_above_hull_meV_per_atom": 21, "magnetic_order": "antiferromagnetic", "kind_of_order_is_decided_in_this_method": false}, "notes_on_the_results": {"notes": ["With 2% less and more volume (steps of 0.02 in ln V), and the shape and atoms relaxed, in the same magnetic order, the pressure changes by +2.13 and −1.96 GPa, which is a bulk modulus of 102 GPa. Each 1% of volume changes a by 0.31% and c by 0.38%.", "The integral of the spin density's size, which is 0.25 μB per atom, changes by −2.81% when squeezed and by +2.89% when stretched, so d ln m/d ln V is 1.43.", "The remaining notes are on the crystal's structure and ground state.", "The magnetic order is undecided, since the lowest states are too close to rank with confidence."]}, "run_times": {"this_property": ["r²SCAN relaxation in a fixed cell, 6 runs (36 atoms, 120 k-points, spin-polarised): from 86 s (2 steps) to 6.1 min (4 steps) on 16 vCPUs, summing to 25 min."]}}